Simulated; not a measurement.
{"formula": "Sr2CuAu", "space_group": "P2_1/m", "property": "optical response and colour of a metal", "method": {"name": "r²SCAN", "program": "dft", "known_error": "In our tests on 21 metals, its reflectance near 633 nm missed the measured one by 4 percentage points in the median, but by 19 to 28 in copper, TiN and AuAl₂, and in an earlier test by 38 in VN."}, "notes": ["The spectrum is that of independent particles, without local fields or spin–orbit coupling. The free electrons' damping isn't calculated, but taken as 0.1 eV. The transitions between bands are smeared by 0.1 eV, and their lifetimes, which would smooth peaks and dips, are left out.", "A reflectance is a flat surface's at normal incidence, and the colour is that of its mirror reflection in daylight. They and ε are means over polarisations. The film is free-standing and has that mean ε, and the sunlight is AM1.5G. The sphere is far smaller than the wavelength, and a value for a range is a mean over photon energy. The dip is the lowest clear local minimum from 390 to 750 nm, and its place is only rough.", "r²SCAN puts the filled d bands of Cu and Au too high, so any transitions from them begin too low, in a true metal by some tenths of an eV.", "The lowest plasmon is taken as the first energy at which ε₁ rises through zero with an ε₂ under 2, or under 5 if that zero is sharp. The strongest peak of energy loss can lie far higher."], "structure": {"cell": {"a": 6.161, "b": 4.526, "c": 8.79, "beta": 109.68}, "sites": [["Sr", "2e", 0.2097, 0.25, 0.4295], ["Sr", "2e", 0.7117, 0.25, 0.9299], ["Cu", "2e", 0.6601, 0.25, 0.28], ["Au", "2e", 0.155, 0.25, 0.7812]], "relaxed_in": "r²SCAN", "starting_structure": "a calculated one from the Alexandria database"}, "values": {"unscreened_plasma_energy_of_free_electrons_eV": 4.15, "least_unscreened_plasma_energy_over_polarisations_eV": 3.28, "polarisation_of_plasmon_and_onset": "in the direction in which the crystal conducts best", "lowest_plasmon_eV": 4.95, "interband_onset_eV": null, "width_of_clear_window_above_plasmon_eV": 0.0, "reflectance_percent": {"450 nm": 45, "550 nm": 58, "633 nm": 51, "650 nm": 51}, "permittivity_at_633_nm": {"ε1": -3.3, "ε2": 12}, "dip_in_reflectance": {"wavelength_nm": 650, "reflectance_percent": 51}, "interband_ε2": {"0.5 eV": 19, "0.75 eV": 36, "1 eV": 28, "1.25 eV": 15, "1.5 eV": 12, "2 eV": 12, "3 eV": 5.6, "5 eV": 2.5}, "plasmonic_quality_−ε1/ε2_at_633_nm": 0.29, "colour_CIELAB": {"L*": 79, "a*": -6, "b*": 8, "C*": 11}, "sunlight_absorbed_by_an_opaque_piece_percent": 40, "daylight_through_a_10_nm_film_percent": 40, "width_of_hyperbolic_range_eV": 0.0, "absorption_of_a_small_sphere_in_water_um2_per_um3": {"400 to 700 nm": 34, "700 to 1350 nm": 8.7}, "mean_interband_ε2_from_800_to_2500_nm": 23}, "ground_state": {"method": "r²SCAN", "program": "dft", "energy_above_hull_meV_per_atom": 20, "magnetic_order": "none"}, "notes_on_the_results": {"notes": ["The free electrons' plasma energy is 4.15 eV (5.0 along b, 3.9 at 41° from c and 3.3 at 21° from a). The plasmon is given for light polarised in the direction in which the crystal conducts best. With the transitions between bands, the lowest plasmon lies at 4.95 eV, where that polarisation's ε₁ rises through zero and ε₂, with the free electrons' part, is 1.6.", "Up to 8 eV, the mean ε₂ of the transitions between bands has local peaks of 38 at 0.8 eV and 3.5 at 5.6 eV. For light polarised in the direction in which the crystal conducts best, the ε₂ of the transitions between bands is already over 1 at 0.3 eV, the lowest energy that is looked at, so no onset is given. It is over 1 at the plasmon, so no clear window, in which it would stay under 1, opens there.", "At 633 nm, depending on the polarisation, the reflectance runs from 48 to 56%, a contrast of 8 points.", "Between 0.5 and 5 eV, a small sphere of it in water absorbs with its most prominent peak at 4.24 eV, where its cross-section for each volume is 108 μm² per μm³ and ε is −2.1 + 2.5i for the polarisation that absorbs most. The sphere's plasmon needs ε₁ near −3.5 and a small ε₂.", "From 5.27 eV to 6.13 eV, ε₁ is negative for one polarisation and positive for another, and that is the widest of several such stretches. But to count as hyperbolic it has to be larger in size than ε₂ in both, and no such range is 0.05 eV wide. Within that stretch it comes nearest at 5.80 eV, where ε is −0.43 + 2.8i along b and 0.67 + 4.5i at 40° from c."]}, "run_times": {"this_property": ["r²SCAN single point with independent-particle optics (8 atoms, 270 k-points, 135-point k-mesh for the optics, 143 bands, k·p interpolation between the k-points): 2.0 min on 4 vCPUs (AMD EPYC)."]}}